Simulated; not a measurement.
{"formula": "Pb5Zr3Ti2O15", "space_group": "Cm", "property": "Raman spectrum", "method": {"name": "harmonic modes at Γ, from force constants, Born charges and Raman tensors by perturbation theory in r²SCAN, with Placzek's formula for a powder's areas at 532 nm and 300 K, off resonance", "program": "The DFT code, with our own scripts for the modes, their symmetries and their areas", "known_error": "In our tests on 40 insulators, half of 110 measured Raman lines were met within 1.4%, and nine in ten within 7%; the line of largest area was the one that is measured strongest in 8 of 10 crystals (whose spectra we took from memory), and no efficiency was set against a measured one."}, "notes": ["Strongest means of largest area. Widths aren't calculated, and a narrow line may stand taller.", "Only a few kinds of bond are examined in naming a mode's motion, so it may also stretch others.", "Polar modes are given at their transverse frequencies, with only the Raman area that is scattered within about 15 cm⁻¹ of those. Their longitudinal and oblique waves scatter at other frequencies, and are left out of the lines, the total and the shares.", "The vibrations are calculated without spin–orbit coupling, which can shift them with such heavy atoms.", "Stability away from Γ wasn't calculated.", "The remaining notes are on the crystal's structure and ground state.", "In a wide-gap oxide of Ti, V, Nb, Ta, Mo or W, the gap in r²SCAN is typically 0 to 15% below the measured edge of absorption, by our tests.", "With spin–orbit coupling a gap in r²SCAN is usually too narrow, so it needn't be nearer the real one than the gap without."], "caution": "Some of these results are doubtful; see the notes after them.", "values": {"lines_allowed_by_symmetry": 72, "strongest_line_cm-1": 550, "strongest_line_percent_of_area": 9, "strongest_line_efficiency_1e-9_per_cm_per_sr": 210, "total_efficiency_1e-9_per_cm_per_sr": 2300, "lines": [{"frequency_cm-1": 20, "symmetry": "A″", "area_percent_of_strongest": null, "kinetic_energy_and_motion": "Pb 89%"}, {"frequency_cm-1": 31, "symmetry": "A″", "area_percent_of_strongest": null, "kinetic_energy_and_motion": "Pb 91%"}, {"frequency_cm-1": 40, "symmetry": "A″", "area_percent_of_strongest": null, "kinetic_energy_and_motion": "Pb 95%"}, {"frequency_cm-1": 45, "symmetry": "A′", "area_percent_of_strongest": null, "kinetic_energy_and_motion": "Pb 89%"}, {"frequency_cm-1": 45, "symmetry": "A″", "area_percent_of_strongest": null, "kinetic_energy_and_motion": "Pb 92%"}, {"frequency_cm-1": 50, "symmetry": "A′", "area_percent_of_strongest": null, "kinetic_energy_and_motion": "Pb 97%"}, {"frequency_cm-1": 57, "symmetry": "A′", "area_percent_of_strongest": 9, "kinetic_energy_and_motion": "Pb 92%"}, {"frequency_cm-1": 62, "symmetry": "A′", "area_percent_of_strongest": 12, "kinetic_energy_and_motion": "Pb 94%"}, {"frequency_cm-1": 72, "symmetry": "A″", "area_percent_of_strongest": 37, "kinetic_energy_and_motion": "O 49%, Pb 36%"}, {"frequency_cm-1": 73, "symmetry": "A′", "area_percent_of_strongest": 27, "kinetic_energy_and_motion": "Pb 84%"}, {"frequency_cm-1": 76, "symmetry": "A′", "area_percent_of_strongest": 10, "kinetic_energy_and_motion": "Pb 91%"}, {"frequency_cm-1": 81, "symmetry": "A′", "area_percent_of_strongest": 6, "kinetic_energy_and_motion": "Pb 92%"}, {"frequency_cm-1": 87, "symmetry": "A′", "area_percent_of_strongest": 35, "kinetic_energy_and_motion": "Pb 62%, O 26%"}, {"frequency_cm-1": 89, "symmetry": "A′", "area_percent_of_strongest": 13, "kinetic_energy_and_motion": "Pb 83%"}, {"frequency_cm-1": 91, "symmetry": "A″", "area_percent_of_strongest": 6, "kinetic_energy_and_motion": "O 95%"}, {"frequency_cm-1": 111, "symmetry": "A″", "area_percent_of_strongest": 13, "kinetic_energy_and_motion": "O 98%"}, {"frequency_cm-1": 137, "symmetry": "A″", "area_percent_of_strongest": 7, "kinetic_energy_and_motion": "O 78%"}, {"frequency_cm-1": 137, "symmetry": "A″", "area_percent_of_strongest": 27, "kinetic_energy_and_motion": "O 81%"}, {"frequency_cm-1": 142, "symmetry": "A′", "area_percent_of_strongest": 95, "kinetic_energy_and_motion": "Pb 38%, Zr 31%, O 22%"}, {"frequency_cm-1": 171, "symmetry": "A″", "area_percent_of_strongest": "<1", "kinetic_energy_and_motion": "O 83%, Zr 16%"}, {"frequency_cm-1": 175, "symmetry": "A″", "area_percent_of_strongest": 6, "kinetic_energy_and_motion": "O 77%, Zr 19%"}, {"frequency_cm-1": 175, "symmetry": "A′", "area_percent_of_strongest": 21, "kinetic_energy_and_motion": "O 42%, Zr 42%"}, {"frequency_cm-1": 179, "symmetry": "A′", "area_percent_of_strongest": 24, "kinetic_energy_and_motion": "O 56%, Zr 29%"}, {"frequency_cm-1": 184, "symmetry": "A′", "area_percent_of_strongest": 21, "kinetic_energy_and_motion": "Zr 61%, O 28%"}, {"frequency_cm-1": 185, "symmetry": "A″", "area_percent_of_strongest": 9, "kinetic_energy_and_motion": "O 58%, Zr 36%"}, {"frequency_cm-1": 196, "symmetry": "A′", "area_percent_of_strongest": 12, "kinetic_energy_and_motion": "O 54%, Zr 33%"}, {"frequency_cm-1": 203, "symmetry": "A″", "area_percent_of_strongest": 3, "kinetic_energy_and_motion": "O 77%"}, {"frequency_cm-1": 206, "symmetry": "A″", "area_percent_of_strongest": 4, "kinetic_energy_and_motion": "O 87%"}, {"frequency_cm-1": 209, "symmetry": "A′", "area_percent_of_strongest": 7, "kinetic_energy_and_motion": "O 68%, Ti 18%"}, {"frequency_cm-1": 211, "symmetry": "A′", "area_percent_of_strongest": 15, "kinetic_energy_and_motion": "O 71%, Zr 25%"}, {"frequency_cm-1": 214, "symmetry": "A′", "area_percent_of_strongest": 18, "kinetic_energy_and_motion": "O 48%, Zr 43%"}, {"frequency_cm-1": 225, "symmetry": "A″", "area_percent_of_strongest": 8, "kinetic_energy_and_motion": "O 80%"}, {"frequency_cm-1": 230, "symmetry": "A′", "area_percent_of_strongest": 20, "kinetic_energy_and_motion": "O 44%, Zr 26%, Ti 24%"}, {"frequency_cm-1": 234, "symmetry": "A″", "area_percent_of_strongest": 2, "kinetic_energy_and_motion": "O 66%, Zr 28%"}, {"frequency_cm-1": 246, "symmetry": "A′", "area_percent_of_strongest": 21, "kinetic_energy_and_motion": "Zr 40%, O 32%, Ti 26%"}, {"frequency_cm-1": 256, "symmetry": "A″", "area_percent_of_strongest": 29, "kinetic_energy_and_motion": "O 48%, Ti 31%, Zr 19%"}, {"frequency_cm-1": 263, "symmetry": "A′", "area_percent_of_strongest": 67, "kinetic_energy_and_motion": "O 64%, Zr 24%"}, {"frequency_cm-1": 273, "symmetry": "A″", "area_percent_of_strongest": 14, "kinetic_energy_and_motion": "O 41%, Zr 36%, Ti 21%"}, {"frequency_cm-1": 278, "symmetry": "A′", "area_percent_of_strongest": 7, "kinetic_energy_and_motion": "O 39%, Zr 31%, Ti 27%"}, {"frequency_cm-1": 279, "symmetry": "A″", "area_percent_of_strongest": 6, "kinetic_energy_and_motion": "O 40%, Ti 29%, Zr 28%"}, {"frequency_cm-1": 284, "symmetry": "A′", "area_percent_of_strongest": 15, "kinetic_energy_and_motion": "O 55%, Zr 34%"}, {"frequency_cm-1": 288, "symmetry": "A′", "area_percent_of_strongest": 27, "kinetic_energy_and_motion": "O 76%, Zr 16%"}, {"frequency_cm-1": 289, "symmetry": "A″", "area_percent_of_strongest": 50, "kinetic_energy_and_motion": "O 92%"}, {"frequency_cm-1": 304, "symmetry": "A″", "area_percent_of_strongest": 12, "kinetic_energy_and_motion": "O 94%"}, {"frequency_cm-1": 307, "symmetry": "A′", "area_percent_of_strongest": 3, "kinetic_energy_and_motion": "O 62%, Ti 19%, Zr 18%"}, {"frequency_cm-1": 308, "symmetry": "A″", "area_percent_of_strongest": 5, "kinetic_energy_and_motion": "O 95%"}, {"frequency_cm-1": 315, "symmetry": "A′", "area_percent_of_strongest": 10, "kinetic_energy_and_motion": "O 82%"}, {"frequency_cm-1": 322, "symmetry": "A′", "area_percent_of_strongest": 12, "kinetic_energy_and_motion": "O 64%, Ti 26%"}, {"frequency_cm-1": 333, "symmetry": "A″", "area_percent_of_strongest": 12, "kinetic_energy_and_motion": "O 93%"}, {"frequency_cm-1": 345, "symmetry": "A′", "area_percent_of_strongest": 9, "kinetic_energy_and_motion": "O 78%, Ti 20%"}, {"frequency_cm-1": 346, "symmetry": "A′", "area_percent_of_strongest": 23, "kinetic_energy_and_motion": "O 69%, Ti 26%"}, {"frequency_cm-1": 351, "symmetry": "A′", "area_percent_of_strongest": 13, "kinetic_energy_and_motion": "O 73%, Ti 21%"}, {"frequency_cm-1": 354, "symmetry": "A″", "area_percent_of_strongest": "<1", "kinetic_energy_and_motion": "O 94%"}, {"frequency_cm-1": 406, "symmetry": "A′", "area_percent_of_strongest": 3, "kinetic_energy_and_motion": "O 93%"}, {"frequency_cm-1": 417, "symmetry": "A′", "area_percent_of_strongest": 7, "kinetic_energy_and_motion": "O 92%"}, {"frequency_cm-1": 432, "symmetry": "A′", "area_percent_of_strongest": 3, "kinetic_energy_and_motion": "O 83%"}, {"frequency_cm-1": 440, "symmetry": "A′", "area_percent_of_strongest": 8, "kinetic_energy_and_motion": "O 84%"}, {"frequency_cm-1": 479, "symmetry": "A″", "area_percent_of_strongest": 9, "kinetic_energy_and_motion": "O 92%; stretches Ti–O"}, {"frequency_cm-1": 490, "symmetry": "A′", "area_percent_of_strongest": 12, "kinetic_energy_and_motion": "O 95%; stretches Ti–O"}, {"frequency_cm-1": 510, "symmetry": "A″", "area_percent_of_strongest": 2, "kinetic_energy_and_motion": "O 85%; stretches Ti–O"}, {"frequency_cm-1": 512, "symmetry": "A′", "area_percent_of_strongest": 4, "kinetic_energy_and_motion": "O 93%; stretches Ti–O"}, {"frequency_cm-1": 533, "symmetry": "A′", "area_percent_of_strongest": 10, "kinetic_energy_and_motion": "O 84%; stretches Ti–O"}, {"frequency_cm-1": 536, "symmetry": "A″", "area_percent_of_strongest": 15, "kinetic_energy_and_motion": "O 91%"}, {"frequency_cm-1": 550, "symmetry": "A′", "area_percent_of_strongest": 100, "kinetic_energy_and_motion": "O 92%; stretches Ti–O"}, {"frequency_cm-1": 562, "symmetry": "A″", "area_percent_of_strongest": 2, "kinetic_energy_and_motion": "O 83%; stretches Ti–O"}, {"frequency_cm-1": 565, "symmetry": "A′", "area_percent_of_strongest": 17, "kinetic_energy_and_motion": "O 87%; stretches Ti–O"}, {"frequency_cm-1": 578, "symmetry": "A′", "area_percent_of_strongest": 37, "kinetic_energy_and_motion": "O 94%"}, {"frequency_cm-1": 583, "symmetry": "A″", "area_percent_of_strongest": 1, "kinetic_energy_and_motion": "O 89%"}, {"frequency_cm-1": 735, "symmetry": "A′", "area_percent_of_strongest": 5, "kinetic_energy_and_motion": "O 96%; stretches Ti–O"}, {"frequency_cm-1": 757, "symmetry": "A′", "area_percent_of_strongest": 30, "kinetic_energy_and_motion": "O 95%; stretches Ti–O"}, {"frequency_cm-1": 778, "symmetry": "A′", "area_percent_of_strongest": 3, "kinetic_energy_and_motion": "O 96%"}, {"frequency_cm-1": 804, "symmetry": "A′", "area_percent_of_strongest": 2, "kinetic_energy_and_motion": "O 97%"}], "optical_modes_by_where_symmetry_allows_them": {"Raman and infrared": "43A′ + 29A″"}, "mean_electronic_permittivity": 5.87}, "structure": {"cell": {"a": 17.286, "b": 5.779, "c": 7.194, "beta": 105.52}, "sites": [["Pb", "2a", 0, 0, 0], ["Pb", "2a", 0.1833, 0, 0.8013], ["Pb", "2a", 0.3999, 0, 0.6043], ["Pb", "2a", 0.5895, 0, 0.4035], ["Pb", "2a", 0.7812, 0, 0.1879], ["Zr", "2a", 0.3885, 0, 0.0543], ["Zr", "2a", 0.7892, 0, 0.6551], ["Zr", "2a", 0.9903, 0, 0.454], ["Ti", "2a", 0.1926, 0, 0.2646], ["Ti", "2a", 0.5919, 0, 0.8634], ["O", "2a", 0.0918, 0, 0.3165], ["O", "2a", 0.2809, 0, 0.1229], ["O", "2a", 0.4908, 0, 0.9157], ["O", "2a", 0.6837, 0, 0.729], ["O", "2a", 0.8813, 0, 0.5072], ["O", "4b", 0.0426, 0.2635, 0.6335], ["O", "4b", 0.1386, 0.2482, 0.021], ["O", "4b", 0.236, 0.2525, 0.4132], ["O", "4b", 0.3436, 0.2383, 0.8215], ["O", "4b", 0.4469, 0.2581, 0.2245]], "relaxed_in": "r²SCAN", "starting_structure": "a calculated one from the Materials Project"}, "ground_state": {"method": "r²SCAN", "program": "dft", "energy_above_hull_meV_per_atom": 33, "magnetic_order": "none"}, "notes_on_the_results": {"notes": ["Its lines under 50 cm⁻¹ aren't counted among the strongest, in the shares or in the efficiencies. They lie close to the laser's own line, and their areas go nearly as the inverse square of an unsure frequency. As calculated, and in percent of the strongest line above 50 cm⁻¹, those areas are 22 at 20, 11 at 31, 10 at 40, 24 at 45, 9 at 45 and 3 at 50 cm⁻¹.", "The line at 142 cm⁻¹ is 95% as strong as the strongest, so a small error could make them change places.", "In the vibration at 550 cm⁻¹, with the largest move of an atom taken as 0.1 Å, the first-order changes of length include −0.08 to +0.12 Å for Ti–O (1.85 to 2.14 Å long, and changing most at 1.88), −0.09 to +0.08 Å for Zr–O (2.00 to 2.25 Å long, and changing most at 2.23) and −0.04 to +0.01 Å for Pb–O (2.37 to 2.84 Å long, and changing most at 2.45).", "For the three strongest lines above 50 cm⁻¹, the sites with at least 15% of the kinetic energy are: O7 (31%), O6 (22%) and O1 (18%) in the A′ line at 550 cm⁻¹; none in the A′ line at 142 cm⁻¹; O10 (27%) and O9 (19%) in the A′ line at 263 cm⁻¹. An element's sites are numbered in the structure's order.", "The remaining notes are on the crystal's structure and ground state.", "In a separate calculation of its elastic constants at 0 K, a strain lowered the structure's energy, so it came out mechanically unstable. These values are for it undistorted."]}, "run_times": {"this_property": ["r²SCAN DFPT Γ-point phonons, permittivity and Born charges with their ground state (25 atoms, 36 k-points, further k-points of its own for the field's response): 8.9 min on 4 vCPUs (AMD EPYC).", "r²SCAN DFPT Γ-point phonons with their ground state (25 atoms, 120 k-points): 10 s on one H100 GPU.", "r²SCAN DFPT Raman tensors and χ⁽²⁾ with their ground state (25 atoms, 9 k-points, 48-point k-mesh for the density and further k-points of its own for the field's response): 4.7 min on 16 vCPUs (Intel Xeon).", "Together these used 1.8 vCPU-hours and 10 s of an H100."]}}